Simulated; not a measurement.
{"formula": "Ag2BeSiSe4", "space_group": "I-4", "property": "point defect", "of": {"defect": "Al on Be's site"}, "method": {"name": "HSE06 supercell at one k-point, with the atoms held where r²SCAN left them after a search in PBEsol, and corrected for its size", "program": "VASP 6.6.1, with our DFT code for the band gap and the permittivities, and pydefect 0.10.1 for the correction", "known_error": "Twenty donors' levels were 0.13 eV from measured ones on average, but the eight deeper than 0.1 eV were 0.3 off and the worst 1.2."}, "notes": ["Charges from +1 to −1 were calculated, in a supercell of 48 atoms whose images lie 10.7 Å apart. There, at one mean-value k-point, away from Γ, VASP relaxed ten defect structures with PBEsol, and then, with r²SCAN, the best at each charge that the defect held. A relaxation stops, often at its first step in the second functional, once it is predicted to gain under 4 meV more in the first or 8 meV in the second, and that gain is counted. One that runs out of steps may have up to 50 meV left. The size correction (after Kumagai and Oba) uses a static permittivity of 8.9 to 9.6 by axis.", "Only the nearest neighbours are listed, so longer bonds may be left out.", "The remaining notes are on the crystal's structure and ground state.", "r²SCAN puts Cu's and Ag's filled d levels too high, so such a compound's gap is typically 0.6 to 1.1 eV too narrow, and can close."], "caution": "Some of these results are doubtful; see the notes after them.", "values": {"host_band_gap_eV": 2.44, "stable_charges": [1, 0], "transition_levels": [{"charges": "+1/0", "above_valence_band_eV": 2.41, "below_conduction_band_eV": 0.03, "kind": "shallow donor"}]}, "structure": {"cell": {"a": 5.907, "c": 10.243}, "sites": [["Ag", "2a", 0, 0, 0], ["Ag", "2c", 0, 0.5, 0.25], ["Be", "2b", 0, 0, 0.5], ["Si", "2d", 0, 0.5, 0.75], ["Se", "8g", 0.1946, 0.2484, 0.6219]], "relaxed_in": "r²SCAN", "starting_structure": "a calculated one from the Alexandria database"}, "ground_state": {"method": "r²SCAN", "program": "our DFT code", "energy_above_hull_meV_per_atom": 17, "magnetic_order": "none"}, "notes_on_the_results": {"notes": ["VASP then ran HSE06 on four of the defect's structures and on the perfect cell, with the atoms held. Those are the states that were stable in r²SCAN or might become so, and the hybrid hasn't tested any other charge. The valence-band top is the perfect cell's highest level, moved by r²SCAN's step from its k-point to the true top, and the gap of 2.4 eV is HSE06's by our DFT code.", "As the Fermi level rises through the gap, the defect's charge goes from +1 to 0. (+1/0) is shallow: no deeper state of its electron was found, and a hydrogen-like model with a calculated band mass of 0.18 free-electron masses binds it by roughly 0.029 eV. No negative state was found to be stable in the gap (though the crossing (+1/−1) lies only 0.12 eV inside the conduction band).", "Counting from the valence-band top, the study from r²SCAN's energies, in the same gap, has (+1/0) shallow, about 0.029 eV from the conduction-band bottom by a hydrogen-like model.", "At a charge of +1, it has 4 Se at 2.38 Å, where Be had 4 Se at 2.24 Å.", "At a charge of −1 at least one starting structure didn't settle, or rearranged the whole cell, and is left out.", "A shallow level's depth isn't the hybrid's own, since the model takes its mass and permittivity from the study in r²SCAN. HSE06 often makes so wide a gap too narrow, by a few tenths of an eV or, in the widest, by over 2 eV, so levels may lie further from one edge or both than is given, and one just inside the true gap may be missed."]}, "run_times": {"this_property": ["Our DFT code, r²SCAN single point (8 atoms, 4×4×4 k-mesh): 11 s on 4 vCPUs (AMD EPYC).", "Our DFT code, HSE06 single point with band energies (8 atoms, 4×4×4 k-mesh, bands at 2 k-points): 35 s on 16 vCPUs (AMD EPYC).", "Our DFT code, r²SCAN single point with band energies (8 atoms, 5×5×5 k-mesh, bands at 4 k-points): 9 s on 4 vCPUs (AMD EPYC).", "Our DFT code, r²SCAN DFPT Γ-point phonons, permittivity and Born charges with their ground state (8 atoms, 5×5×5 k-mesh, further k-points of its own for the field's response): 58 s on 16 vCPUs (AMD EPYC).", "pydefect, finite-size charge corrections, 14 runs: 2 to 3 s each on 4 vCPUs (AMD EPYC), summing to 31 s.", "Its runs, timed or not, include those on the perfect crystal, and the semilocal search for the defect's structures."]}}